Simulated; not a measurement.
{"material": "amorphous SiO₂/largely crystalline HfO₂ with an oxide layer of 50% Gd and 50% P", "family": "dipole layers between amorphous silica and largely crystalline hafnia", "design": {"dopant": "P", "codopant": "Gd", "share": 50}, "added_cations_1e14_per_cm2": {"Gd": 3.63, "P": 3.63}, "method": "Learned potentials made this structure. NEP89 quenched the two films, and PET-MAD relaxed them, and then, with every mass set to 25 u, melted the middle of the stack at 5000 K, held it at 3200 K for 4.5 ps, cooled it to 1400 K in 9 ps and then to 100 K, and relaxed it. r²SCAN in VASP at 420 eV (PAW, Γ point, dipole correction) then relaxed it for up to 12 steps, towards 0.12 eV/Å. Atoms tagged 0 stayed where the potentials put them, and those tagged 2 moved as one body. A threshold shift is the vacuum step of a blank, which is the same stack with a layer of HfO₂, less this stack's. The learned potential is poor for open 4f shells, so it melted Y in place of Gd, and only the DFT relaxation tells the two apart. There Gd is trivalent, with its 4f electrons held in the core, so their levels are left out of the gap. In trials with P alone, no chain of bonds joined the silica to the hafnia in 3 of 16 cells. The shift of such a cell is that of two separate faces with the oxide between them, and not of a bonded gate stack. Our DFT code has no PAW file of Eu, Gd or Yb with 4f in the core, so VASP calculated these cells. The undoped ones are our DFT code's.", "check_against_measurements": "This method missed its check: for six elements, differences between mean shifts were 0.32 V off, where 0.25 was allowed and predicting no change gives 0.44. That supports a large change's direction, and not its size. The other quantities are unchecked. Measured with Gd alone, in other stacks: about −0.35 V from a cap of unknown dose, though +0.11 V without the gate's silicon overlayer (Caraveo-Frescas et al., Applied Physics Letters, 2012). No measured shift was compared for P.", "limits": "There is no silicon channel, gate metal or fixed charge, and the layer was put at the interface by hand. The potentials have no explicit long-range electrostatics. PET-MAD's energies favour large dipoles more than r²SCAN's do, so it probably exaggerates differences between layers. The slab's free faces can set its gap. The melt's height is fixed by an assumed volume for each oxide, which the added thickness mostly repeats.", "note": "This is one small glass. Its step scatters from glass to glass by 0.6 to 1.2 V, depending on the layer, so only the mean of many is a prediction. A state's shares are of its weight inside VASP's PAW spheres, and another division would give other shares.", "zero_of_the_shifts": "The blank only adds HfO₂ to HfO₂, which should shift nothing, yet its vacuum step lies 0.26 ± 0.05 V from that of the stack with no layer, for an unknown cause. So the zero of these shifts is unsure by about that much, and those from the blank were mostly more negative than the measured ones.", "threshold_shift_of_all_cells_V": {"mean": -0.364, "standard_error": 0.089, "cells": 127, "mean_from_the_stack_with_no_layer": -0.092}, "r2SCAN": {"vacuum_step_hafnia_less_silica_eV": -1.275, "slab_gap_eV": 4.268, "highest_filled_state_shares": {"Si": 0.0, "O": 0.93, "Hf": 0.07, "Gd": 0.0, "P": 0.0}, "lowest_empty_state_shares": {"Si": 0.0, "O": 0.14, "Hf": 0.86, "Gd": 0.01, "P": 0.0}, "threshold_shift_V": -0.642, "largest_force_left_eV_per_angstrom": 0.658, "dopants": {"Gd": {"effective_coordination_number": 4.7, "oxygen_bond_angstrom": 2.261, "share_of_its_oxygens_on_Si": 0.25, "share_of_its_oxygens_on_Hf": 0.65}, "P": {"effective_coordination_number": 3.95, "oxygen_bond_angstrom": 1.537, "share_of_its_oxygens_on_Si": 0.06, "share_of_its_oxygens_on_Hf": 0.69}}, "Si_O_Si_bridges": 44, "oxygens_on_one_Si": 8, "O_O_bonds": 0}, "structure_from_the_learned_potentials": {"cell_angstrom": [10.5, 10.5, 30.0], "elements": "Si Si O O Si O Si O O O O O Si O O O Si O O O O Si O O Si O O O O O Si O O O O O O Si O O Si O O O Si O O O O O O Si O Si O O O Si O Si Si O Si Si Si Si Si O Si O Si O O O O Hf O Hf O O Hf O O Hf Hf Hf O Hf Hf O Hf O O O O O O O O Hf Hf O O O Hf Hf O Hf O O O O O Hf O O Hf Hf O O O Hf O O O O O Hf O O O Hf Hf O O O O Hf Hf Hf O O O O O Gd O O O O O O O O O O O Gd P P P P O Gd O O Gd O", "tags": "111011001010100101001111001110011000111011100111001000000111101000000110222122221111121121111222212122212212221121122211112111211122212211212121111111111111111111111111", "positions_angstrom": [[9.529, 6.16, 12.515], [0.502, 3.573, 11.968], [9.657, 7.956, 9.947], [8.092, 8.083, 7.912], [0.153, 2.567, 9.213], [9.347, 6.664, 14.058], [3.524, 4.917, 7.937], [3.116, 3.634, 6.993], [1.796, 8.797, 10.156], [4.098, 6.416, 5.446], [4.22, 2.952, 11.556], [0.769, 2.7, 6.016], [0.377, 8.432, 10.912], [2.774, 8.664, 6.415], [2.64, 6.227, 7.578], [7.518, 1.397, 9.913], [5.498, 5.743, 6.078], [9.918, 4.598, 12.539], [1.29, 6.825, 5.49], [4.812, 10.078, 6.01], [4.369, 8.734, 10.607], [4.836, 3.571, 10.19], [0.582, 3.732, 14.741], [3.238, 0.53, 10.908], [6.309, 0.128, 6.204], [5.06, 5.32, 7.584], [1.782, 8.982, 15.227], [6.14, 6.969, 10.506], [3.662, 4.48, 9.497], [6.863, 2.955, 7.647], [2.055, 2.389, 6.972], [5.159, 2.247, 9.292], [1.625, 5.987, 14.422], [10.346, 6.828, 7.831], [1.585, 2.335, 8.531], [8.13, 5.674, 8.925], [0.079, 9.798, 11.752], [7.164, 0.456, 11.195], [5.793, 0.907, 11.888], [6.619, 6.899, 6.022], [10.011, 0.804, 11.572], [0.262, 2.015, 12.382], [5.668, 8.364, 12.939], [3.594, 10.123, 8.445], [2.75, 7.057, 6.184], [8.215, 6.092, 11.569], [6.253, 4.391, 10.427], [10.179, 1.226, 9.996], [6.418, 1.572, 5.444], [9.166, 7.465, 5.59], [6.966, 9.393, 10.844], [3.431, 10.082, 6.838], [10.021, 4.987, 6.079], [7.791, 7.989, 6.304], [2.642, 0.963, 6.474], [6.151, 4.342, 5.47], [6.517, 0.387, 7.789], [5.783, 8.349, 11.314], [0.269, 7.18, 12.01], [3.217, 9.672, 9.998], [4.224, 1.355, 11.936], [9.66, 3.036, 8.0], [7.167, 5.736, 10.352], [9.029, 7.041, 8.751], [10.364, 6.546, 6.22], [6.956, 3.012, 6.014], [6.589, 1.735, 8.674], [8.534, 3.008, 5.617], [9.867, 3.431, 6.425], [8.479, 0.73, 12.081], [2.22, 10.235, 16.187], [7.341, 9.453, 5.751], [5.985, 7.278, 24.549], [8.378, 9.026, 22.542], [3.178, 0.277, 24.497], [3.077, 2.036, 20.423], [5.656, 2.027, 22.738], [9.794, 0.274, 23.028], [5.985, 0.278, 24.55], [3.128, 9.028, 22.54], [0.227, 7.273, 18.937], [4.159, 0.431, 20.837], [7.246, 4.848, 15.004], [8.038, 1.911, 20.451], [10.344, 2.191, 15.788], [7.129, 9.026, 24.127], [9.37, 1.937, 18.977], [0.269, 3.418, 19.26], [4.543, 7.277, 23.023], [6.983, 0.163, 20.751], [8.104, 8.996, 20.425], [4.109, 2.196, 18.667], [9.229, 8.732, 15.546], [5.656, 5.526, 22.737], [3.127, 2.028, 22.54], [0.736, 0.274, 24.553], [3.127, 5.53, 22.541], [2.007, 4.008, 20.112], [8.426, 3.778, 24.502], [8.362, 5.549, 20.339], [1.881, 5.524, 24.128], [5.985, 3.778, 24.551], [0.406, 9.026, 22.74], [9.631, 7.256, 20.805], [7.13, 5.526, 24.128], [1.881, 2.025, 24.128], [1.732, 1.198, 15.618], [7.13, 2.026, 24.128], [0.735, 3.775, 24.556], [3.176, 3.777, 24.496], [1.687, 8.793, 19.936], [3.783, 7.384, 20.827], [8.377, 2.028, 22.543], [0.011, 0.215, 18.846], [6.32, 3.937, 17.084], [3.177, 7.278, 24.499], [9.793, 7.275, 23.028], [4.544, 3.778, 23.024], [0.037, 6.933, 16.899], [9.526, 3.702, 20.934], [1.297, 1.532, 19.766], [3.39, 5.352, 20.424], [0.405, 5.525, 22.741], [9.497, 0.597, 14.621], [6.702, 1.844, 18.889], [7.753, 6.164, 18.236], [0.405, 2.025, 22.743], [5.658, 3.537, 18.9], [4.448, 3.676, 20.872], [6.818, 9.036, 18.755], [0.737, 7.275, 24.552], [1.882, 9.024, 24.127], [9.793, 3.775, 23.029], [7.001, 7.141, 20.476], [8.426, 7.277, 24.502], [8.426, 0.276, 24.5], [2.316, 6.694, 19.057], [6.082, 7.208, 18.519], [4.545, 0.278, 23.025], [0.479, 7.532, 15.104], [5.656, 9.028, 22.737], [9.538, 0.158, 20.793], [8.377, 5.529, 22.543], [7.116, 3.928, 20.255], [3.086, 4.023, 14.908], [3.912, 2.043, 15.278], [3.786, 1.106, 13.447], [1.53, 10.049, 17.636], [4.848, 5.542, 19.016], [1.892, 4.114, 12.695], [9.552, 8.899, 18.862], [0.429, 3.701, 10.356], [0.595, 3.026, 17.379], [4.053, 8.608, 18.736], [6.142, 7.544, 16.435], [10.099, 5.376, 19.109], [9.424, 0.377, 16.966], [8.068, 6.549, 16.051], [2.976, 8.043, 19.654], [1.824, 4.479, 14.235], [8.812, 10.223, 15.669], [7.017, 3.524, 15.738], [6.053, 2.553, 15.077], [5.51, 9.11, 14.974], [8.41, 2.916, 16.007], [3.894, 10.322, 16.119], [5.398, 0.145, 19.112], [7.282, 10.223, 15.609]]}, "structure_after_r2SCAN": {"cell_angstrom": [10.5, 10.5, 30.0], "elements": "Si Si O O Si O Si O O O O O Si O O O Si O O O O Si O O Si O O O O O Si O O O O O O Si O O Si O O O Si O O O O O O Si O Si O O O Si O Si Si O Si Si Si Si Si O Si O Si O O O O Hf O Hf O O Hf O O Hf Hf Hf O Hf Hf O Hf O O O O O O O O Hf Hf O O O Hf Hf O Hf O O O O O Hf O O Hf Hf O O O Hf O O O O O Hf O O O Hf Hf O O O O Hf Hf Hf O O O O O Gd O O O O O O O O O O O Gd P P P P O Gd O O Gd O", "tags": "111011001010100101001111001110011000111011100111001000000111101000000110222122221111121121111222212122212212221121122211112111211122212211212121111111111111111111111111", "positions_angstrom": [[9.55, 6.078, 12.425], [0.525, 3.511, 11.941], [9.654, 7.957, 9.94], [8.092, 8.083, 7.912], [0.146, 2.531, 9.2], [9.389, 6.556, 13.967], [3.524, 4.917, 7.937], [3.116, 3.634, 6.993], [1.818, 8.761, 10.136], [4.098, 6.416, 5.446], [4.232, 2.884, 11.56], [0.769, 2.7, 6.016], [0.403, 8.384, 10.884], [2.774, 8.664, 6.415], [2.64, 6.227, 7.578], [7.53, 1.4, 9.902], [5.498, 5.743, 6.078], [9.917, 4.514, 12.496], [1.29, 6.825, 5.49], [4.812, 10.078, 6.01], [4.393, 8.719, 10.549], [4.818, 3.529, 10.192], [0.649, 3.661, 14.689], [3.222, 0.484, 10.935], [6.309, 0.128, 6.204], [5.06, 5.32, 7.584], [1.85, 8.822, 15.19], [6.146, 6.932, 10.389], [3.658, 4.458, 9.496], [6.863, 2.955, 7.647], [2.055, 2.389, 6.972], [5.146, 2.222, 9.272], [1.696, 5.902, 14.376], [10.346, 6.828, 7.831], [1.585, 2.335, 8.531], [8.13, 5.674, 8.925], [0.108, 9.736, 11.748], [7.179, 0.407, 11.146], [5.789, 0.808, 11.818], [6.619, 6.899, 6.022], [10.032, 0.735, 11.555], [0.283, 1.954, 12.37], [5.709, 8.238, 12.827], [3.594, 10.123, 8.445], [2.75, 7.057, 6.184], [8.208, 6.035, 11.528], [6.237, 4.35, 10.419], [10.202, 1.171, 9.976], [6.418, 1.572, 5.444], [9.166, 7.465, 5.59], [7.004, 9.347, 10.774], [3.431, 10.082, 6.838], [10.021, 4.987, 6.079], [7.791, 7.989, 6.304], [2.642, 0.963, 6.474], [6.151, 4.342, 5.47], [6.517, 0.387, 7.789], [5.811, 8.3, 11.207], [0.304, 7.087, 11.932], [3.221, 9.655, 9.987], [4.241, 1.287, 11.957], [9.66, 3.036, 8.0], [7.154, 5.686, 10.313], [9.029, 7.041, 8.751], [10.364, 6.546, 6.22], [6.956, 3.012, 6.014], [6.589, 1.735, 8.674], [8.534, 3.008, 5.617], [9.867, 3.431, 6.425], [8.493, 0.672, 12.03], [2.234, 10.134, 16.098], [7.341, 9.453, 5.751], [5.795, 6.979, 24.253], [8.187, 8.728, 22.246], [2.987, -0.022, 24.2], [2.944, 1.757, 20.13], [5.466, 1.729, 22.442], [9.604, -0.025, 22.731], [5.794, -0.021, 24.253], [2.938, 8.73, 22.243], [0.097, 7.005, 18.764], [4.015, 0.15, 20.506], [7.169, 4.686, 14.852], [7.851, 1.632, 20.178], [10.375, 2.018, 15.536], [6.939, 8.728, 23.83], [9.222, 1.689, 18.773], [0.12, 3.167, 19.072], [4.353, 6.979, 22.726], [6.817, -0.122, 20.426], [7.942, 8.726, 20.139], [3.949, 1.993, 18.343], [9.266, 8.602, 15.387], [5.466, 5.228, 22.441], [2.937, 1.73, 22.244], [0.545, -0.024, 24.256], [2.937, 5.232, 22.244], [1.864, 3.724, 19.882], [8.235, 3.48, 24.205], [8.182, 5.254, 20.058], [1.691, 5.226, 23.831], [5.794, 3.48, 24.255], [0.216, 8.727, 22.443], [9.451, 6.968, 20.543], [6.94, 5.228, 23.831], [1.69, 1.726, 23.831], [1.737, 1.055, 15.447], [6.94, 1.728, 23.831], [0.545, 3.477, 24.259], [2.986, 3.479, 24.199], [1.575, 8.467, 19.677], [3.682, 7.066, 20.549], [8.187, 1.73, 22.247], [-0.126, -0.011, 18.634], [6.014, 3.41, 16.632], [2.987, 6.979, 24.202], [9.603, 6.976, 22.731], [4.354, 3.48, 22.727], [-0.034, 6.732, 16.744], [9.335, 3.441, 20.674], [1.124, 1.293, 19.597], [3.261, 5.035, 20.148], [0.215, 5.227, 22.444], [9.518, 0.423, 14.426], [6.553, 1.58, 18.592], [7.508, 5.748, 17.986], [0.214, 1.727, 22.446], [5.531, 3.272, 18.576], [4.311, 3.373, 20.581], [6.691, 8.723, 18.48], [0.547, 6.976, 24.256], [1.692, 8.725, 23.83], [9.603, 3.476, 22.732], [6.843, 6.852, 20.188], [8.236, 6.979, 24.206], [8.236, -0.023, 24.204], [2.163, 6.357, 18.832], [5.906, 6.912, 18.277], [4.354, -0.02, 22.728], [0.496, 7.411, 15.013], [5.465, 8.73, 22.44], [9.36, -0.124, 20.538], [8.187, 5.231, 22.246], [6.948, 3.641, 19.971], [3.151, 3.918, 14.828], [4.09, 2.005, 15.34], [3.874, 1.003, 13.485], [1.479, 9.966, 17.516], [4.692, 5.225, 18.699], [1.919, 4.064, 12.637], [9.447, 8.64, 18.616], [0.426, 3.657, 10.34], [0.461, 2.734, 17.218], [3.908, 8.23, 18.446], [6.042, 7.342, 16.236], [9.931, 5.11, 18.862], [9.39, 0.228, 16.764], [8.02, 6.384, 15.88], [2.846, 7.698, 19.391], [1.889, 4.398, 14.181], [8.814, 10.07, 15.476], [7.001, 3.266, 15.379], [6.183, 2.33, 14.533], [5.437, 8.986, 14.825], [8.392, 2.742, 15.756], [3.91, 10.238, 16.159], [5.22, -0.139, 18.704], [7.291, 10.053, 15.383]]}, "run_times": ["melt and quench of 2 cells with the learned potential PET-MAD, 64 runs (168 atoms): 2,026 to 5,715 s each on 4 vCPUs (AMD EPYC, Intel Xeon).", "r²SCAN relaxation in VASP, 127 runs (168 atoms): 1,042 to 12,945 s each on 16 vCPUs (AMD EPYC, Intel Xeon).", "HSE06 single point in VASP, 4 runs (168 atoms): 2,112 to 3,821 s each on 16 vCPUs (AMD EPYC)."]}